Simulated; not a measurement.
{"formula": "BiSb3Se6", "space_group": "P2_1/m", "property": "point defect", "of": {"defect": "Se vacancy", "site": ["Se", "2e", 0.5859, 0.25, 0.9066]}, "method": {"name": "HSE06 supercell at one k-point, with the atoms held where r²SCAN+rVV10 left them after a search in PBEsol, and corrected for its size", "program": "VASP 6.6.1, with our DFT code for the band gap and the permittivities, and pydefect 0.10.1 for the correction", "known_error": "Seven anion vacancies' levels were 0.5 eV from measured ones on average."}, "notes": ["The remaining notes are on the crystal's structure and ground state.", "The ground state's band edges weren't searched for again with spin–orbit coupling, so its gap with that may be too wide. The ground state's two gaps alone don't show whether spin–orbit coupling has inverted the bands.", "Without spin–orbit coupling, the gap in r²SCAN+rVV10 of a compound of Pb, Bi or Po can be far wider than the real one, as it is in PbTe and Bi₂Te₃.", "With spin–orbit coupling a gap in r²SCAN+rVV10 is usually too narrow, unless the bands are inverted, so it needn't be nearer the real one than the gap without."], "caution": "Some of these results are doubtful; see the notes after them.", "values": {"host_band_gap_eV": 0.83, "stable_charges": [2, 0], "further_charges_may_be_stable": true, "transition_levels": [{"charges": "+2/0", "above_valence_band_eV": 0.71, "below_conduction_band_eV": 0.12}]}, "structure": {"cell": {"a": 11.912, "b": 4.034, "c": 12.282, "beta": 105.68}, "sites": [["Bi", "2e", 0.1757, 0.25, 0.4963], ["Sb", "2e", 0.3521, 0.25, 0.9323], ["Sb", "2e", 0.5865, 0.25, 0.6448], ["Sb", "2e", 0.9426, 0.25, 0.1678], ["Se", "2e", 0.1313, 0.25, 0.9836], ["Se", "2e", 0.2521, 0.25, 0.2946], ["Se", "2e", 0.5859, 0.25, 0.9066], ["Se", "2e", 0.6128, 0.25, 0.4397], ["Se", "2e", 0.7589, 0.25, 0.2428], ["Se", "2e", 0.975, 0.25, 0.6204]], "relaxed_in": "r²SCAN+rVV10", "starting_structure": "a calculated one from the Alexandria database"}, "ground_state": {"method": "r²SCAN+rVV10", "program": "our DFT code", "energy_above_hull_meV_per_atom": 23, "magnetic_order": "none"}, "notes_on_the_results": {"notes": ["Charges from +2 to 0 were calculated, in a supercell of 60 atoms whose images lie 11.9 Å apart. There, at one mean-value k-point, away from Γ, VASP relaxed nine defect structures with PBEsol, and then, with r²SCAN+rVV10, the best at each charge that the defect held. A relaxation stops, often at its first step in the second functional, once it is predicted to gain under 4 meV more in the first or 8 meV in the second, and that gain is counted. One that runs out of steps may have up to 50 meV left. The size correction (after Kumagai and Oba) uses a static permittivity of 31 to 135 by axis. Of three sites it is on the one that is lowest at a charge of +2, by 0.06 and 0.13 eV in PBEsol. Its other charges were started only there, and on another site its levels may differ. Of the six sites that Se has, only three were calculated.", "VASP then ran HSE06 on three of the defect's structures and on the perfect cell, with the atoms held. Those are the states that were stable in r²SCAN or might become so, and the hybrid hasn't tested any other charge. The valence-band top is the perfect cell's highest level, moved by r²SCAN's step from its k-point to the true top, and the gap of 0.8 eV is HSE06's by our DFT code. These values leave out spin–orbit coupling, which narrows the ground state's gap by 0.24 eV.", "As the Fermi level rises through the gap, the defect's charge seems to go from +2 to 0. (+2/0) lies 0.71 eV above the valence-band top and 0.12 eV below the conduction-band bottom. It takes more than one electron at once (negative U), and there the charge +1 lies 0.12 eV higher by a hydrogen-like estimate. No negative state was found to be stable in the gap.", "Counting from the valence-band top, the study from r²SCAN+rVV10's energies, in the same gap, has (+2/0) at 0.58 eV.", "At a charge of +2, its 4 nearest Sb (at first 2.78 to 3.22 Å away) move about 0.1 Å inwards. At a charge of 0, its 4 nearest Sb (at first 2.78 to 3.22 Å away) move by 0.1 to 0.3 Å inwards.", "No run was made at a negative charge, since the search stops where PBEsol shows no level of the defect's own for more electrons, so such a state isn't ruled out.", "The study in r²SCAN has these doubts, which the hybrid hasn't tested. A separate search, for the crystal's doping limits, found this defect lower, with a formation energy at the valence-band top of 2.53 eV at a charge of −2, though perhaps on another site. So a stable charge or a level may be missing or wrong here."]}, "run_times": {"this_property": ["Our DFT code, r²SCAN single point, 2 runs (20 atoms): 9 s (18 k-points) and 41 s (72 k-points) on 4 vCPUs.", "Our DFT code, r²SCAN single point with band energies, 2 runs (20 atoms, 48 k-points): 61 s (bands at 26 k-points) and 90 s (bands at 101 k-points) on 4 vCPUs (Intel Xeon 6975P-C).", "Our DFT code, r²SCAN single point with band energies (20 atoms, 48 k-points, bands at 53 k-points): 3 s on one H100 GPU.", "Our DFT code, HSE06 single point with band energies (20 atoms, 36 k-points, bands at 7 k-points): 2.4 h on 32 vCPUs (Intel Xeon).", "Our DFT code, r²SCAN single point with band energies (20 atoms, 36 k-points, bands at 4 k-points): 65 s on 4 vCPUs (Intel Xeon).", "Our DFT code, r²SCAN DFPT Γ-point phonons, permittivity and Born charges with their ground state (20 atoms, 48 k-points, 144-point k-mesh for the density and further k-points of its own for the field's response): 6.9 min on 16 vCPUs (AMD EPYC).", "Our DFT code, r²SCAN DFPT Γ-point phonons with their ground state (20 atoms, 180 k-points): 5.4 min on 16 vCPUs (AMD EPYC).", "pydefect, finite-size charge corrections, 10 runs: 2 to 5 s each on 4 vCPUs (Intel Xeon), summing to 33 s.", "Its runs, timed or not, include those on the perfect crystal, and the semilocal search for the defect's structures."]}}